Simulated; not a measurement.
{"material": "amorphous SiO₂/largely crystalline HfO₂ with an oxide layer of 50% Be and 50% Nb", "family": "dipole layers between amorphous silica and largely crystalline hafnia", "design": {"dopant": "Nb", "codopant": "Be", "share": 50}, "added_cations_1e14_per_cm2": {"Be": 3.63, "Nb": 3.63}, "method": "Learned potentials made this structure. NEP89 quenched the two films, and PET-MAD relaxed them, and then, with every mass set to 25 u, melted the middle of the stack at 5000 K, held it at 3200 K for 4.5 ps, cooled it to 1400 K in 9 ps and then to 100 K, and relaxed it. r²SCAN at 500 eV (PAW, Γ point, dipole correction) then relaxed it for up to 12 steps, towards 0.12 eV/Å. Atoms tagged 0 stayed where the potentials put them, and those tagged 2 moved as one body. The undoped stacks' and crystalline oxides' values were calculated beforehand in the DFT code, with the same PAW files. A threshold shift is the vacuum step of a blank, which is the same stack with a layer of HfO₂, less this stack's.", "check_against_measurements": "This method missed its check: for six elements, differences between mean shifts were 0.32 V off, where 0.25 was allowed and predicting no change gives 0.44. That supports a large change's direction, and not its size. The other quantities are unchecked. No measured shift was compared for Be. No measured shift was compared for Nb.", "limits": "There is no silicon channel, gate metal or fixed charge, and the layer was put at the interface by hand. The potentials have no explicit long-range electrostatics. PET-MAD's energies favour large dipoles more than r²SCAN's do, so it probably exaggerates differences between layers. The slab's free faces can set its gap. The melt's height is fixed by an assumed volume for each oxide, which the added thickness mostly repeats.", "note": "This is one small glass. Its step scatters from glass to glass by 0.6 to 1.2 V, depending on the layer, so only the mean of many is a prediction. A state's shares are as the DFT code divides it among the atoms, and another division would give other shares.", "zero_of_the_shifts": "The blank only adds HfO₂ to HfO₂, which should shift nothing, yet its vacuum step lies 0.26 ± 0.05 V from that of the stack with no layer, for an unknown cause. So the zero of these shifts is unsure by about that much, and those from the blank were mostly more negative than the measured ones. This layer's mean shift is negative from the blank and positive from the stack with no layer, so the calculation doesn't show which way it moves a threshold.", "threshold_shift_of_all_cells_V": {"mean": -0.103, "standard_error": 0.074, "cells": 126, "mean_from_the_stack_with_no_layer": 0.166}, "r2SCAN": {"vacuum_step_hafnia_less_silica_eV": -0.745, "slab_gap_eV": 3.111, "highest_filled_state_shares": {"O": 0.95, "Si": 0.0, "Hf": 0.05, "Be": 0.0, "Nb": 0.0}, "lowest_empty_state_shares": {"O": 0.31, "Si": 0.0, "Hf": 0.04, "Be": 0.0, "Nb": 0.65}, "threshold_shift_V": -0.882, "largest_force_left_eV_per_angstrom": 0.066, "dopants": {"Be": {"effective_coordination_number": 3.69, "oxygen_bond_angstrom": 1.643, "share_of_its_oxygens_on_Si": 0.15, "share_of_its_oxygens_on_Hf": 0.92}, "Nb": {"effective_coordination_number": 4.48, "oxygen_bond_angstrom": 1.896, "share_of_its_oxygens_on_Si": 0.13, "share_of_its_oxygens_on_Hf": 0.67}}, "Si_O_Si_bridges": 44, "oxygens_on_one_Si": 8, "O_O_bonds": 0}, "structure_from_the_learned_potentials": {"cell_angstrom": [10.5, 10.5, 29.0], "elements": "O O O Si O Si Si Si O O O O O O Si O Si Si O O O O O O Si O Si O O Si Si Si O Si O O O Si Si O O O O O O O O Si O O O Si O Si O O O O O O Si O Si O Si O Si O Si O Si O O O O O O O Hf O O O O O O Hf Hf Hf O Hf O Hf O O Hf O O O O O O O O O O Hf O O Hf O O O O Hf O Hf Hf O O O O Hf O Hf O O Hf O O O Hf Hf O O Hf Hf Hf Hf O Hf Hf O O Hf O Be Be O O O O O O Nb Nb O O O Be O O Nb Nb O Be O", "tags": "1010001111111110011110001100010101011111001110111010111000000010011100001121121121221222111112221212112112221122111122222121122111112122222122211111111111111111111111", "positions_angstrom": [[5.992, 7.86, 11.66], [4.009, 0.845, 5.933], [0.882, 3.608, 12.609], [4.506, 9.771, 6.048], [3.148, 3.468, 6.401], [2.521, 4.906, 6.997], [3.557, 5.045, 9.957], [8.956, 2.974, 9.413], [3.366, 1.364, 13.673], [10.091, 5.953, 10.766], [8.152, 2.052, 12.879], [10.323, 9.246, 12.606], [2.115, 5.388, 10.596], [8.664, 7.28, 12.472], [5.572, 4.048, 13.92], [4.399, 2.02, 8.293], [7.486, 9.611, 6.24], [3.703, 2.195, 9.886], [4.256, 3.643, 10.287], [4.161, 1.108, 10.981], [7.706, 9.767, 12.098], [7.993, 0.663, 6.098], [10.472, 0.589, 6.483], [8.596, 8.468, 5.825], [6.189, 9.46, 11.588], [7.363, 5.994, 10.511], [9.773, 7.464, 6.381], [3.448, 8.718, 5.337], [9.188, 4.302, 8.511], [3.77, 0.427, 12.427], [3.411, 1.947, 6.996], [8.657, 5.974, 11.502], [0.634, 7.739, 5.492], [0.898, 2.539, 11.403], [2.069, 1.305, 7.654], [2.518, 9.868, 12.222], [1.335, 7.025, 12.53], [8.968, 8.784, 11.889], [1.086, 6.549, 10.991], [7.625, 3.031, 10.36], [2.666, 6.396, 6.289], [0.243, 10.16, 8.878], [9.176, 8.647, 10.282], [0.616, 1.123, 12.136], [2.103, 2.374, 10.284], [9.349, 5.873, 6.308], [5.945, 9.819, 10.012], [1.058, 10.273, 12.862], [1.189, 7.868, 10.04], [8.902, 1.745, 8.377], [5.184, 10.12, 12.674], [9.834, 4.478, 7.022], [4.595, 5.993, 10.72], [7.643, 3.276, 11.96], [10.137, 2.826, 10.455], [1.863, 9.152, 7.177], [10.144, 7.732, 7.958], [6.03, 9.548, 5.467], [9.42, 3.087, 6.217], [0.948, 4.583, 7.171], [9.185, 1.55, 6.776], [3.348, 5.159, 8.354], [5.942, 6.789, 10.459], [7.209, 9.273, 7.802], [2.166, 7.961, 6.063], [8.323, 6.497, 16.407], [10.449, 8.606, 9.279], [8.576, 4.588, 12.357], [1.078, 0.036, 7.538], [4.611, 9.432, 7.646], [5.838, 8.989, 8.6], [5.655, 7.423, 8.989], [5.69, 2.791, 17.987], [2.775, 3.99, 19.109], [1.689, 4.308, 23.611], [6.078, 5.994, 17.849], [0.325, 0.777, 19.905], [4.128, 0.799, 23.661], [2.458, 0.904, 15.519], [1.103, 7.794, 20.061], [1.724, 2.561, 21.654], [0.032, 3.141, 17.754], [1.688, 0.808, 23.607], [6.941, 7.802, 23.611], [3.876, 9.795, 15.29], [5.566, 4.302, 22.137], [0.318, 4.304, 22.135], [8.234, 6.051, 23.235], [0.406, 4.245, 20.004], [7.129, 2.589, 19.514], [0.326, 9.098, 18.123], [1.594, 5.928, 19.481], [6.197, 5.487, 14.387], [4.131, 4.301, 23.661], [5.565, 0.8, 22.138], [9.379, 0.804, 23.663], [3.984, 4.151, 13.764], [1.726, 9.552, 21.653], [5.782, 1.048, 19.982], [9.382, 4.303, 23.661], [0.725, 5.221, 14.524], [0.165, 5.929, 18.096], [9.697, 2.556, 21.845], [6.141, 3.05, 15.133], [1.197, 10.258, 14.472], [8.232, 9.55, 23.237], [9.702, 9.556, 21.847], [4.449, 2.55, 21.848], [9.778, 0.413, 17.728], [8.599, 7.345, 19.04], [6.976, 6.053, 21.652], [9.7, 6.053, 21.842], [2.918, 1.132, 19.587], [4.526, 4.596, 18.415], [5.811, 7.567, 19.975], [2.646, 4.426, 15.112], [8.231, 2.553, 23.238], [4.451, 9.55, 21.845], [6.977, 9.547, 21.654], [6.94, 4.305, 23.608], [1.69, 7.801, 23.605], [4.528, 0.739, 18.507], [1.727, 6.049, 21.649], [8.035, 2.038, 14.824], [3.417, 6.408, 18.597], [4.451, 6.05, 21.845], [0.315, 0.806, 22.138], [4.103, 4.153, 16.485], [5.7, 9.732, 17.594], [6.833, 8.261, 14.805], [1.667, 9.719, 19.521], [1.39, 2.462, 19.22], [9.382, 7.801, 23.658], [6.762, 0.51, 15.263], [0.318, 7.802, 22.133], [5.569, 7.8, 22.138], [2.982, 6.05, 23.233], [2.981, 2.552, 23.236], [4.131, 7.8, 23.662], [7.271, 6.03, 19.592], [2.982, 9.549, 23.235], [6.974, 2.551, 21.655], [6.938, 0.801, 23.608], [4.799, 7.889, 18.346], [6.153, 3.63, 12.486], [9.925, 4.411, 18.61], [10.441, 4.009, 13.773], [1.565, 2.782, 15.531], [8.608, 9.313, 17.089], [0.057, 7.771, 15.653], [2.75, 6.534, 15.223], [8.348, 4.336, 19.132], [9.506, 3.466, 14.914], [1.18, 7.016, 14.435], [9.539, 7.755, 17.448], [8.371, 1.361, 18.733], [1.403, 0.853, 17.482], [5.04, 7.632, 16.344], [10.448, 2.796, 16.12], [9.535, 1.329, 15.998], [5.799, 4.39, 20.011], [5.639, 9.606, 15.66], [6.619, 6.682, 15.75], [3.478, 9.333, 18.736], [5.092, 2.76, 16.44], [4.138, 1.496, 16.631]]}, "structure_after_r2SCAN": {"cell_angstrom": [10.5, 10.5, 29.0], "elements": "O O O Si O Si Si Si O O O O O O Si O Si Si O O O O O O Si O Si O O Si Si Si O Si O O O Si Si O O O O O O O O Si O O O Si O Si O O O O O O Si O Si O Si O Si O Si O Si O O O O O O O Hf O O O O O O Hf Hf Hf O Hf O Hf O O Hf O O O O O O O O O O Hf O O Hf O O O O Hf O Hf Hf O O O O Hf O Hf O O Hf O O O Hf Hf O O Hf Hf Hf Hf O Hf Hf O O Hf O Be Be O O O O O O Nb Nb O O O Be O O Nb Nb O Be O", "tags": "1010001111111110011110001100010101011111001110111010111000000010011100001121121121221222111112221212112112221122111122222121122111112122222122211111111111111111111111", "positions_angstrom": [[6.03, 7.846, 11.648], [4.009, 0.845, 5.933], [0.972, 3.581, 12.565], [4.506, 9.771, 6.048], [3.148, 3.468, 6.401], [2.521, 4.906, 6.997], [3.582, 5.04, 9.951], [9.001, 2.969, 9.396], [3.41, 1.377, 13.551], [10.128, 5.959, 10.74], [8.289, 2.025, 12.795], [10.382, 9.227, 12.501], [2.127, 5.356, 10.562], [8.699, 7.262, 12.445], [5.657, 4.018, 13.778], [4.399, 2.02, 8.293], [7.486, 9.611, 6.24], [3.756, 2.201, 9.865], [4.299, 3.649, 10.272], [4.248, 1.097, 10.917], [7.75, 9.758, 12.064], [7.993, 0.663, 6.098], [10.472, 0.589, 6.483], [8.596, 8.468, 5.825], [6.238, 9.44, 11.568], [7.388, 5.989, 10.481], [9.773, 7.464, 6.381], [3.448, 8.718, 5.337], [9.188, 4.302, 8.511], [3.828, 0.416, 12.34], [3.411, 1.947, 6.996], [8.689, 5.967, 11.464], [0.634, 7.739, 5.492], [0.961, 2.521, 11.355], [2.069, 1.305, 7.654], [2.586, 9.86, 12.088], [1.448, 7.048, 12.447], [9.0, 8.763, 11.855], [1.128, 6.546, 10.938], [7.668, 3.007, 10.31], [2.666, 6.396, 6.289], [0.243, 10.16, 8.878], [9.176, 8.607, 10.247], [0.665, 1.098, 12.06], [2.159, 2.357, 10.242], [9.349, 5.873, 6.308], [5.966, 9.812, 10.006], [1.128, 10.238, 12.751], [1.222, 7.863, 9.984], [8.902, 1.745, 8.377], [5.234, 10.108, 12.652], [9.834, 4.478, 7.022], [4.606, 6.0, 10.721], [7.733, 3.241, 11.898], [10.2, 2.841, 10.415], [1.863, 9.152, 7.177], [10.144, 7.732, 7.958], [6.03, 9.548, 5.467], [9.42, 3.087, 6.217], [0.948, 4.583, 7.171], [9.185, 1.55, 6.776], [3.348, 5.159, 8.354], [5.962, 6.777, 10.448], [7.209, 9.273, 7.802], [2.166, 7.961, 6.063], [8.453, 6.548, 16.216], [10.461, 8.604, 9.267], [8.626, 4.573, 12.301], [1.078, 0.036, 7.538], [4.611, 9.432, 7.646], [5.838, 8.989, 8.6], [5.655, 7.423, 8.989], [5.839, 2.768, 17.759], [2.949, 3.974, 18.894], [1.889, 4.288, 23.37], [6.227, 5.979, 17.603], [0.492, 0.753, 19.68], [4.328, 0.779, 23.42], [2.55, 0.848, 15.394], [1.276, 7.769, 19.822], [1.924, 2.541, 21.414], [0.192, 3.097, 17.573], [1.888, 0.788, 23.367], [7.141, 7.782, 23.371], [3.924, 9.725, 15.117], [5.766, 4.282, 21.897], [0.517, 4.284, 21.895], [8.434, 6.031, 22.995], [0.579, 4.235, 19.779], [7.278, 2.588, 19.282], [0.505, 9.074, 17.907], [1.765, 5.915, 19.246], [6.313, 5.458, 14.186], [4.331, 4.281, 23.421], [5.765, 0.78, 21.898], [9.578, 0.784, 23.423], [4.077, 4.134, 13.571], [1.926, 9.532, 21.413], [5.964, 1.026, 19.749], [9.581, 4.283, 23.42], [0.812, 5.249, 14.398], [0.329, 5.895, 17.868], [9.897, 2.536, 21.605], [6.233, 3.03, 14.984], [1.303, 10.175, 14.352], [8.432, 9.53, 22.996], [9.902, 9.536, 21.607], [4.649, 2.53, 21.607], [9.925, 0.382, 17.555], [8.804, 7.311, 18.907], [7.176, 6.033, 21.411], [9.9, 6.033, 21.601], [3.091, 1.104, 19.365], [4.68, 4.578, 18.171], [5.996, 7.552, 19.729], [2.727, 4.368, 14.908], [8.431, 2.533, 22.998], [4.65, 9.53, 21.605], [7.177, 9.527, 21.414], [7.14, 4.285, 23.367], [1.89, 7.781, 23.364], [4.701, 0.701, 18.296], [1.926, 6.029, 21.408], [8.152, 2.028, 14.728], [3.584, 6.389, 18.374], [4.651, 6.03, 21.604], [0.514, 0.786, 21.897], [4.184, 4.072, 16.28], [5.845, 9.698, 17.353], [6.948, 8.276, 14.584], [1.849, 9.703, 19.29], [1.57, 2.453, 19.034], [9.582, 7.781, 23.417], [6.877, 0.493, 15.087], [0.517, 7.782, 21.892], [5.769, 7.78, 21.898], [3.181, 6.03, 22.993], [3.18, 2.532, 22.996], [4.33, 7.78, 23.421], [7.431, 6.005, 19.356], [3.182, 9.529, 22.995], [7.174, 2.531, 21.414], [7.137, 0.781, 23.367], [4.962, 7.865, 18.114], [6.226, 3.541, 12.365], [10.096, 4.38, 18.399], [10.528, 4.016, 13.71], [1.648, 2.738, 15.354], [8.743, 9.294, 16.959], [0.214, 7.766, 15.538], [2.903, 6.443, 15.126], [8.516, 4.319, 18.894], [9.587, 3.484, 14.834], [1.36, 7.025, 14.35], [9.698, 7.742, 17.299], [8.508, 1.366, 18.495], [1.568, 0.806, 17.299], [5.182, 7.617, 16.108], [10.571, 2.757, 15.965], [9.69, 1.281, 15.817], [5.962, 4.379, 19.768], [5.719, 9.595, 15.422], [6.764, 6.682, 15.521], [3.658, 9.307, 18.537], [5.196, 2.723, 16.245], [4.288, 1.43, 16.421]]}, "run_times": ["melt and quench of 2 cells with the learned potential PET-MAD, 64 runs (166 atoms): 3,505 to 8,430 s each on 4 vCPUs (AMD EPYC).", "r²SCAN relaxation, 128 runs (166 atoms): 115 to 928 s each on 16 vCPUs (AMD EPYC, Intel Xeon).", "HSE06 single point, 4 runs (166 atoms): 408 to 660 s each on 16 vCPUs (AMD EPYC, Intel Xeon)."]}